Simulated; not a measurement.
{"formula": "MgAl2O4", "space_group": "P3m1", "property": "band gap", "method": {"name": "HSE06, without phonons or spin–orbit coupling, but for the values that name the coupling", "program": "dft"}, "notes": ["Coordinates of k are in the reciprocal axes of the conventional cell."], "structure": {"cell": {"a": 5.713, "c": 14.005}, "sites": [["Mg", "1a", 0, 0, 0], ["Mg", "1a", 0, 0, 0.2491], ["Mg", "1a", 0, 0, 0.6223], ["Mg", "1b", "1/3", "2/3", 0.3379], ["Mg", "1b", "1/3", "2/3", 0.58], ["Mg", "1c", "2/3", "1/3", 0.9178], ["Al", "1b", "1/3", "2/3", 0.9611], ["Al", "1c", "2/3", "1/3", 0.2931], ["Al", "1c", "2/3", "1/3", 0.6696], ["Al", "3d", 0.1689, 0.8311, 0.7933], ["Al", "3d", 0.5002, 0.4998, 0.1267], ["Al", "3d", 0.8361, 0.1639, 0.458], ["O", "1a", 0, 0, 0.3857], ["O", "1a", 0, 0, 0.8584], ["O", "1b", "1/3", "2/3", 0.1967], ["O", "1b", "1/3", "2/3", 0.7219], ["O", "1c", "2/3", "1/3", 0.0558], ["O", "1c", "2/3", "1/3", 0.5405], ["O", "3d", 0.1539, 0.8461, 0.5301], ["O", "3d", 0.1845, 0.8155, 0.0472], ["O", "3d", 0.481, 0.519, 0.8726], ["O", "3d", 0.5206, 0.4794, 0.3808], ["O", "3d", 0.815, 0.185, 0.2042], ["O", "3d", 0.8369, 0.1631, 0.7171]], "relaxed_in": "r²SCAN", "starting_structure": "a calculated one from the Materials Project"}, "values": {"band_gap_eV": 6.68, "gap_type": "direct", "valence_top_at": "Γ", "conduction_bottom_at": "Γ", "least_direct_gap_eV": 6.68, "band_gap_with_spin_orbit_eV": 6.67}, "ground_state": {"method": "r²SCAN", "program": "dft", "energy_above_hull_meV_per_atom": 9, "band_gap_eV": 5.68, "magnetic_order": "none"}, "notes_on_the_results": {"notes": ["The valence bands are as high at a point near k = (0, 0.14, 0.44), to within 0.01 eV.", "The gap with spin–orbit coupling is HSE06's, less the 0.01 eV that the coupling takes from the gap in r²SCAN on this structure.", "The remaining notes are on the crystal's structure and ground state.", "The crystal lies 9 meV per atom above another structure of this formula, a measured one (COD 9005807) in space group Fd-3m."], "on_the_method": {"known_error": "In our tests on 19 crystals other than halides to which it gave over 6 eV, HSE06 missed the measured gap, mostly an edge of absorption, by 0.65 eV on average, and was usually too narrow."}}, "run_times": {"this_property": ["HSE06 single point with band energies (42 atoms, 36 k-points, bands at 4 k-points): 87 s on 16 vCPUs (AMD EPYC).", "r²SCAN+SOC single point with band energies (42 atoms, 36 k-points, with a search for the band edges over many further k-points): 79 s on 16 vCPUs (AMD EPYC).", "Together these used 44 vCPU-minutes.", "Of these, the runs added for a study of the band edges with spin–orbit coupling (methods run: r²SCAN+SOC) used 21 vCPU-minutes.", "A calculation may also rest on runs that weren't added for it."]}}